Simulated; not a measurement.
{"formula": "RbPt2S3", "space_group": "R-3m", "property": "Seebeck coefficient against doping and temperature", "of": {"carriers": "holes"}, "method": {"name": "Boltzmann equation at a constant relaxation time, on r²SCAN's bands with spin–orbit coupling", "program": "The DFT code and BoltzTraP2 26.3.1", "known_error": "In our only tests with gaps over 1 eV in r²SCAN, on three oxides and TiCoSb, whose gaps reach 2.2 eV, it fell short of all 14 measured coefficients, typically by a third."}, "notes": ["BoltzTraP2 interpolated the bands from 118 k-points that symmetry leaves distinct, and misses further points near the edges by about 1 meV.", "Each mass is that of one parabolic band with as many holes and the same conductivity or Seebeck coefficient. Those are of the holes alone, and count the undoped crystal's own among them.", "The values without an axis are for grains of all orientations side by side.", "While one sign of carrier conducts, the coefficient depends on how the relaxation time changes with energy, and not on its length. The second set of values has scattering in proportion to the density of states, which in doped crystals missed measurements by more, nearly always falling short, and sometimes had the wrong sign.", "Doping only moves the Fermi level in the static crystal's bands, which is crude at 10²¹ per cm³. Phonon drag and polarons are left out, and whether the crystal can be so doped or so heated isn't calculated.", "The remaining notes are on the crystal's structure and ground state.", "The gap in r²SCAN is typically 20 to 30% too narrow, by our tests.", "With spin–orbit coupling a gap in r²SCAN is usually too narrow, so it needn't be nearer the real one than the gap without."], "caution": "Some of these results are doubtful; see the notes after them.", "structure": {"cell": {"a": 7.096, "c": 20.192}, "sites": [["Rb", "6c", 0, 0, 0.194], ["Pt", "3a", 0, 0, 0], ["Pt", "9e", 0.5, 0, 0], ["S", "18h", 0.1628, 0.8372, 0.6086]], "relaxed_in": "r²SCAN", "starting_structure": "a calculated one from the Materials Cloud three-dimensional crystals database, as copied in the data set Massive Atomic Diversity"}, "values": {"net_doping_per_cm3": [1e+18, 1e+19, 1e+20, 1e+21], "seebeck_coefficient_microvolt_per_K": {"300 K": [699, 501, 303, 106], "600 K": [760, 562, 364, 168], "900 K": [590, 608, 412, 218]}, "seebeck_coefficient_with_scattering_by_density_of_states_microvolt_per_K": {"300 K": [658, 460, 264, 76], "600 K": [740, 542, 345, 156], "900 K": [48, 595, 411, 223]}, "seebeck_coefficient_by_axis_microvolt_per_K": {"a": {"300 K": [703, 504, 306, 108], "600 K": [767, 568, 370, 176], "900 K": [581, 619, 424, 230]}, "c": {"300 K": [688, 490, 292, 97], "600 K": [738, 539, 340, 138], "900 K": [630, 564, 366, 164]}}, "conductivity_over_relaxation_time_1e18_per_ohm_m_s": {"300 K": [0.011, 0.11, 1.1, 8.7], "600 K": [0.0065, 0.065, 0.64, 5.4], "900 K": [0.0053, 0.046, 0.46, 4.1]}, "conductivity_over_relaxation_time_by_axis_1e18_per_ohm_m_s": {"a": {"300 K": [0.012, 0.12, 1.2, 9.9], "600 K": [0.0075, 0.075, 0.74, 6.4], "900 K": [0.0065, 0.056, 0.55, 5.0]}, "c": {"300 K": [0.0084, 0.084, 0.82, 6.4], "600 K": [0.0045, 0.045, 0.44, 3.6], "900 K": [0.003, 0.028, 0.27, 2.3]}}, "undoped_seebeck_coefficient_microvolt_per_K": {"900 K": -655}, "undoped_seebeck_coefficient_with_scattering_by_density_of_states_microvolt_per_K": {"900 K": -762}, "undoped_seebeck_coefficient_by_axis_microvolt_per_K": {"a": {"900 K": -674}, "c": {"900 K": -530}}, "undoped_conductivity_over_relaxation_time_1e18_per_ohm_m_s": {"900 K": 0.0055}, "undoped_conductivity_over_relaxation_time_by_axis_1e18_per_ohm_m_s": {"a": {"900 K": 0.0072}, "c": {"900 K": 0.0021}}, "undoped_carriers_of_each_sign_per_cm3": {"900 K": 1.3e+17}, "fermi_level_below_the_valence_band_top_eV": {"300 K": [-0.15, -0.09, -0.03, 0.05], "600 K": [-0.37, -0.25, -0.13, 0.0], "900 K": [-0.6, -0.42, -0.24, -0.05]}, "conductivity_mass_in_electron_masses": {"300 K": [2.6, 2.6, 2.7, 3.2], "600 K": [4.3, 4.3, 4.4, 5.2], "900 K": [6.1, 6.1, 6.2, 6.8]}, "seebeck_mass_in_electron_masses": {"300 K": [4.9, 4.9, 4.8, 3.8], "600 K": [3.9, 3.9, 3.9, 3.6], "900 K": [3.8, 3.8, 3.8, 3.7]}, "highest_power_factor_over_relaxation_time_1e10_W_per_m_K2_s": {"300 K": 13, "600 K": 16, "900 K": 20}, "doping_at_that_power_factor_per_cm3": {"300 K": 4e+20, "600 K": 7e+20, "900 K": 1e+21}, "seebeck_coefficient_at_that_power_factor_microvolt_per_K": {"300 K": 184, "600 K": 193, "900 K": 218}, "gap_of_these_bands_eV": 1.35}, "ground_state": {"method": "r²SCAN", "program": "dft", "energy_above_hull_meV_per_atom": 0, "magnetic_order": "none"}, "notes_on_the_results": {"notes": ["The undoped crystal's own electrons and holes change the coefficient by 10 μV/K or more up to 10¹⁸ per cm³ at 900 K, and the second set's often at heavier doping and lower temperature too. Those values hang on the gap, and on giving electrons and holes the same relaxation time. r²SCAN usually makes a gap too narrow. HSE06 gives these bands a gap of 2.07 eV.", "The bands have a gap of 1.35 eV, against a gap of 1.45 eV without spin–orbit coupling.", "Within 0.3 eV of their top, the valence bands have maxima at the zone-boundary point k = (0, 0.5, 1) (3 valleys), at Γ (one valley, 0.08 eV lower) and at a point near k = (0.18, 0.2, 1.48) (2 valleys, 0.17 eV lower). Here k is in the reciprocal axes of the conventional cell. Valleys with a barrier of under 15 meV between them count as one.", "The undoped values hang on the gap, and the coefficient above all on the assumption that electrons and holes have the same relaxation time. At 300 and 600 K the gap is too wide for the sums to give them.", "The highest power factor is sought among the dopings of 10¹⁷ to 10²¹ per cm³ that give the coefficient the carriers' own sign, and leave the Fermi level within 0.5 eV of the gap. At 900 K it is still rising at one of those limits."]}, "run_times": {"this_property": ["r²SCAN+SOC single point with band energies, 3 runs (12 atoms, 50 k-points): from 13 s (bands at 24 k-points) to 24 s (bands at 82 k-points) on 16 vCPUs (AMD EPYC), summing to 54 s.", "BoltzTraP2, band interpolation and Boltzmann transport (12 atoms, 14 bands, 118 irreducible k-points): 6 s on 4 vCPUs (AMD EPYC).", "BoltzTraP2, band interpolation and search for valleys (12 atoms, 14 bands, 118 irreducible k-points): 3 s on 4 vCPUs (AMD EPYC).", "Together these used 15 vCPU-minutes."]}}